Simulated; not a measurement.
{"formula": "Sr3Hf2O7", "space_group": "I4/mmm", "property": "refractive index and optical absorption", "method": {"name": "r²SCAN by independent particles, moved to HSE06's gap, without excitons, local fields, phonons or spin–orbit coupling", "program": "dft", "known_error": "In our tests on 54 crystals with direct gaps over 1.2 eV, it missed the refractive index measured below the gap by 3% on average, while Abbe numbers were about a quarter too high, and absorption near the edge was often only half the measured."}, "notes": ["The remaining notes are on the crystal's structure and ground state.", "The gap in r²SCAN is typically 20 to 30% too narrow, by our tests."], "caution": "Some of these results are doubtful; see the notes after them.", "structure": {"cell": {"a": 4.108, "c": 20.902}, "sites": [["Sr", "2a", 0, 0, 0], ["Sr", "4e", 0, 0, 0.1865], ["Hf", "4e", 0, 0, 0.4004], ["O", "2b", 0, 0, 0.5], ["O", "4e", 0, 0, 0.3014], ["O", "8g", 0, 0.5, 0.0979]], "relaxed_in": "r²SCAN", "starting_structure": "a calculated one from the Alexandria database"}, "values": {"refractive_index_at_long_wavelengths": 1.91, "electronic_permittivity": 3.66, "refractive_index_at_589_nm": 1.94, "refractive_index_at_589_nm_by_polarisation": {"across c": 1.94, "along c": 1.96}, "birefringence_at_long_wavelengths": 0.021, "birefringence_at_589_nm": 0.022, "abbe_number": 43, "onset_of_direct_absorption_at_1_per_μm_eV": 5.97, "onset_above_band_gap_eV": 0.7, "onset_of_direct_absorption_at_10_per_μm_eV": 6.18, "direct_absorption_at_589_nm_per_μm": 0, "efficiency_of_an_ideal_solar_cell_0.5_μm_thick_by_direct_absorption_percent": 0.0}, "ground_state": {"method": "r²SCAN", "program": "dft", "energy_above_hull_meV_per_atom": 27, "magnetic_order": "none"}, "notes_on_the_results": {"notes": ["Every transition is moved up by 1.07 eV, which makes the least direct gap 5.48 eV, as in HSE06. The band gap in HSE06 is 5.27 eV, and without phonons nothing is absorbed between the two.", "The transition across r²SCAN's least direct gap, at Γ, is forbidden or nearly so: its Kane energy 2|p|²/m is under 0.01 eV. The first transition at that point whose mean Kane energy is 1 eV or more lies 0.48 eV higher.", "Direct absorption that is under 1 per μm, but can still matter in a thick piece, begins at the least direct gap of 5.48 eV.", "The polarisations' onsets lie close together: their spread, from where one reaches 1 per μm to where all do, is 0.03 eV.", "Up to 12 eV, the mean ε₂, smoothed, has peaks of 5.8 at 8.3 eV and 4.1 at 11.6 eV.", "Spin–orbit coupling, which is left out, narrows the least direct gap by 0.08 eV, and may move the onsets by as much.", "The onsets share the error of HSE06's gap. In our tests on crystals other than halides to which it gave 4 to 6 eV, HSE06 missed 14 measured band gaps by 0.4 eV on average, nearly always too narrow, and 28 edges of absorption by as much, either way.", "The remaining notes are on the crystal's structure and ground state.", "Another structure of this formula, one from the Materials Project in space group Ccce, lies 15 meV per atom below the crystal."]}, "run_times": {"this_property": ["HSE06 single point with band energies (12 atoms, 49 k-points, bands at 4 k-points): 15 s on 16 vCPUs (AMD EPYC).", "r²SCAN single point with independent-particle optics, 2 runs (12 atoms, 100 k-points): 8 s (1 k-point for the optics, 47 empty bands) and 2.0 min (63 empty bands) on 4 vCPUs (AMD EPYC).", "Together these used 13 vCPU-minutes."]}}